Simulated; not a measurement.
{"material": "amorphous Si₄O₅N₂", "defect": "interstitial O", "method": "These results are calculated by density functional theory, in the hybrid HSE06 unless a key names another functional. The film is modelled by 6 periodic cells, with no surface, which were chosen from 32 for a low energy, a wide gap and few dangling bonds. First learned NEP potentials quenched them from the melt at about 4 K/ps and a chosen density, with springs against gas molecules, and the learned PET-MAD-S 1.6 annealed those. r²SCAN then aged each by keeping whichever of over 100 local disturbances lowered it, and r²SCAN+rVV10 relaxed it to zero stress. Plain r²SCAN then relaxed its atoms once more. Each site is a random hollow of a cell. The film only relaxes about the defect, and isn't melted or annealed with it. The search can move the defect by a bond or more, and to another place at each charge. Our plane-wave PAW DFT code relaxed each charge at fixed volume and spin, first in r²SCAN (500 eV) from distorted starts and from the neighbouring charges' structures, and then in HSE06 (450 eV) from the best of those, at the k-point (¼, ¼, ¼), with Γ too for the band edges. Spin–orbit coupling and zero-point motion are left out. Charged cells have Kumagai and Oba's correction, and vertical levels that of Gake et al., both in our own code, with the film's dielectric constants from perturbation theory in r²SCAN, at Γ in one to three of its cells.", "known_error": "In our tests, mostly on vacancies, H and main-group guests in oxides and nitrides, a site's thermodynamic level in HSE06 moved by 0.05 eV in VASP at the same structures (root mean square), by 0.2 in a cell four times as large, and by 0.2 with 60% more starts, which moved a mean of six sites by 0.1. Most hardly moved, and a few by 1 eV or more. Those starts moved HSE06's vertical levels by 0.4 eV, and formation energies in both HSE06 and r²SCAN by 0.2, apart from two sites in Si₃N₄. Where we compared them, HSE06's gaps of such cells lay from about 1.5 eV under measured ones (SiO₂ and AlN) to about 1 over (Nb₂O₅), so whether a level near an edge is in a real film's gap isn't settled.", "check_against_measurements": "We found no measured level of an identified defect in an amorphous nitride. In HSE06, eleven vertical levels in amorphous oxides were 0.9 eV from measured absorption, photoemission and detrapping energies (root mean square), which misses our bar of 0.6, though an absorption also has the attraction that these leave out. The error in a change was 1.2 eV, against 2.1 for predicting none. HSE06's thermodynamic levels in two silicate glasses failed against redox potentials in melts: under 80% of pairs were in order, and changes were worse than predicting none. A melt compensates each charge and these cells don't, and the errors follow the defect's charge, by about 1 eV for each unit.", "warnings": ["Some of these results are doubtful; see the notes after them."], "definitions": "A level is the Fermi level at which two relaxed charges are equal in energy, whatever barrier lies between them. A vertical level keeps the atoms of its first charge, and has no attraction between electron and hole. Each method's edges are its own highest filled and lowest empty levels of the same cell with nothing added. They can be tail states, and they and the film's own traps can lie on the miscoordinated atoms that a fast quench leaves. U is the level at which a charge gains an electron less that at which it loses one. It is given only at sites where every carrier is on or beside the defect, so its mean needn't be the difference of the mean levels. A carrier counts as spread if under about half of it lies in a sphere of 15 atoms' volume. So small a cell can't hold a shallow, hydrogen-like state. A state with no unpaired electron is spin-restricted. Each method has its own state of each charge, which is the lowest that it found, except that one with a spread carrier has to be 0.7 eV lower to count, and one with a carrier trapped elsewhere 0.5 eV. Charges that weren't tried can be lower, as the film itself can trap further carriers. A bond is any contact within 0.45 Å of the covalent radii's sum that no third atom bridges at over 80°. Formation energies have the Fermi level at the method's own valence edge, and exchange atoms with O₂ molecules. They leave out what the glass itself gained, where undoing the defect shows a gain. An atom's spin or share is that in its Voronoi cell.", "charges_tried": ["+1", "0", "−1", "−2"], "site": "6 of 6", "place_angstrom": [1.64, 3.18, 2.67], "the_host_cells_atoms_by_number_of_bonds_in_r2scan": {"N": {"2": 1, "3": 19}, "O": {"2": 50}, "Si": {"3": 1, "4": 39}}, "structure_before_relaxing_made_from_the_r2scan_host": {"lattice_angstrom": [[11.639, 0.125, -0.219], [0.125, 11.409, -0.137], [-0.219, -0.137, 11.221]], "positions_angstrom": {"N1": [8.12, 10.41, 4.03], "N2": [9.36, 0.56, 6.52], "N3": [5.11, 6.68, 9.82], "N4": [4.92, 9.62, 1.82], "N5": [10.39, 4.58, 4.05], "N6": [7.69, 3.04, 0.42], "N7": [8.94, 5.2, 1.93], "N8": [-0.1, 7.8, 9.24], "N9": [3.77, 2.01, 8.81], "N10": [6.03, 2.82, 7.15], "N11": [2.62, 10.43, 1.35], "N12": [6.72, 1.04, 2.52], "N13": [0.15, 7.5, 0.45], "N14": [10.82, 1.34, 8.37], "N15": [5.14, 2.8, 1.83], "N16": [5.77, 8.65, 4.25], "N17": [9.09, 8.79, 10.3], "N18": [6.52, 9.17, 8.76], "N19": [7.24, 10.09, 6.27], "N20": [10.32, 3.21, 6.05], "O21": [1.63, 0.79, 9.92], "O22": [9.0, 10.52, 8.47], "O23": [10.14, 2.74, 1.54], "O24": [1.78, 6.83, 2.58], "O25": [3.99, 0.15, 11.02], "O26": [11.39, 1.98, 3.76], "O27": [6.8, 8.66, 0.02], "O28": [10.94, 6.97, 2.81], "O29": [6.47, 1.94, 9.36], "O30": [1.51, 8.33, 7.02], "O31": [6.81, 4.61, 9.1], "O32": [7.72, 3.83, 5.15], "O33": [6.71, 7.11, 2.31], "O34": [9.65, 4.24, 10.77], "O35": [1.25, 3.5, 5.06], "O36": [3.26, 4.7, 9.05], "O37": [4.26, 7.05, 2.67], "O38": [3.21, 3.71, 6.64], "O39": [8.88, 7.87, 1.41], "O40": [0.13, 2.66, 10.81], "O41": [3.54, 6.96, 7.78], "O42": [3.2, 2.75, 0.05], "O43": [8.24, 10.43, 1.23], "O44": [1.72, 5.82, 6.23], "O45": [9.09, 5.71, 6.29], "O46": [4.17, 9.08, 10.32], "O47": [1.31, 2.94, 8.44], "O48": [11.62, 4.85, 1.42], "O49": [5.34, 0.11, 7.84], "O50": [7.44, 6.06, 0.03], "O51": [4.67, 9.39, 6.62], "O52": [8.29, 7.85, 5.11], "O53": [3.16, 5.06, 4.18], "O54": [0.12, 10.09, -0.1], "O55": [5.31, 2.63, 4.48], "O56": [4.01, 0.62, 3.23], "O57": [0.45, 9.22, 2.4], "O58": [0.14, 0.42, 1.9], "O59": [3.25, 4.86, 1.61], "O60": [8.62, 7.87, 7.78], "O61": [3.39, 7.6, 5.29], "O62": [9.38, 0.69, 2.84], "O63": [10.71, 7.83, 6.32], "O64": [7.2, 1.27, 5.3], "O65": [5.22, 4.52, -0.13], "O66": [11.38, 10.12, 7.49], "O67": [0.38, 5.12, 10.25], "O68": [3.37, 9.87, 4.19], "O69": [2.34, 6.84, 10.17], "O70": [8.63, 2.96, 8.0], "Si71": [11.46, 4.39, -0.17], "Si72": [0.51, 1.89, 9.44], "Si73": [4.17, 3.78, 0.84], "Si74": [3.1, 5.95, 2.8], "Si75": [10.68, 1.49, 2.4], "Si76": [2.38, 4.53, 5.5], "Si77": [6.56, 2.73, 5.54], "Si78": [10.83, 8.68, 10.42], "Si79": [4.06, 10.2, 0.36], "Si80": [3.13, 1.33, 10.28], "Si81": [7.97, 6.51, 1.48], "Si82": [9.78, 2.12, 7.2], "Si83": [5.96, 10.03, 7.37], "Si84": [7.32, 9.12, 4.83], "Si85": [7.12, 3.17, 8.47], "Si86": [9.25, 4.4, 5.37], "Si87": [10.52, 5.41, 2.57], "Si88": [3.54, 6.28, 9.24], "Si89": [11.34, 3.29, 4.67], "Si90": [5.46, 8.11, 2.62], "Si91": [0.43, 7.6, 2.13], "Si92": [8.14, 11.36, 5.52], "Si93": [6.05, 5.34, 10.33], "Si94": [9.06, 3.79, 0.85], "Si95": [4.32, 8.9, 5.12], "Si96": [8.29, 9.09, 8.79], "Si97": [2.52, 7.18, 6.57], "Si98": [2.87, 3.36, 8.21], "Si99": [8.32, 9.03, 0.45], "Si100": [0.73, 6.69, 10.3], "Si101": [0.03, 8.41, 7.64], "Si102": [8.13, 11.3, 2.59], "Si103": [9.18, 7.32, 6.36], "Si104": [0.88, 10.41, 1.33], "Si105": [5.59, 8.34, 9.97], "Si106": [10.26, 11.23, 7.73], "Si107": [6.69, 2.3, 1.39], "Si108": [5.2, 1.7, 3.16], "Si109": [5.31, 1.65, 8.22], "Si110": [3.7, 10.49, 2.74], "O111": [1.64, 3.18, 2.67]}}, "gap_in_hse06_ev": 5.7, "gap_in_r2scan_ev": 4.69, "levels": [{"charges": "+1/0", "above_valence_edge_in_hse06_ev": 0.71, "below_conduction_edge_in_hse06_ev": 4.99, "above_valence_edge_in_r2scan_ev": 0.14, "notes_on_hse06": ["Here a carrier lies mainly on the film's atoms beyond the defect's first neighbours at charge +1, in a trap that the film has anyway or that the defect made, or the defect has moved."]}, {"charges": "0/−1", "above_valence_edge_in_hse06_ev": 4.18, "below_conduction_edge_in_hse06_ev": 1.52, "above_valence_edge_in_r2scan_ev": 3.29}, {"charges": "−1/−2", "above_valence_edge_in_hse06_ev": 2.5, "below_conduction_edge_in_hse06_ev": 3.2, "above_valence_edge_in_r2scan_ev": 1.85}, {"charges": "0/−2", "above_valence_edge_in_hse06_ev": 3.34, "below_conduction_edge_in_hse06_ev": 2.36, "above_valence_edge_in_r2scan_ev": 2.57}], "vertical_levels": [{"from_charge": "−1", "to_charge": "−2", "above_valence_edge_in_hse06_ev": 5.68, "below_conduction_edge_in_hse06_ev": 0.01}], "u_by_charge_in_hse06_ev": {"−1": -1.68}, "states_in_hse06": [{"charge": "+1", "unpaired_electrons": 1, "carriers": "some trapped elsewhere in the film", "lowest_of_the_charges_tried_at_fermi_levels": "below 0.71 eV", "formation_energy_in_hse06_ev": -1.44, "formation_energy_in_r2scan_ev": -1.01, "correction_included_in_hse06_ev": 0.41, "bonds_of_the_added_O": "Si at 1.58, Si at 1.63 Å", "O_atoms_that_moved_over_1.2_angstrom_and_may_have_moved_the_defect": 1, "new_bonds_between_anions": ["N5–N7 at 1.36 Å"], "atoms_with_most_spin": [{"atom": "N5", "spin": 0.45, "from_the_added_atom_angstrom": 2.5, "bonds": "N at 1.36, Si at 1.82, Si at 1.89 Å"}, {"atom": "N7", "spin": 0.34, "from_the_added_atom_angstrom": 3.7, "bonds": "N at 1.36, Si at 1.79, Si at 1.89 Å"}], "unpaired_electrons_tried_in_either_method": [1, 3], "starts": {"HSE06": 2, "r²SCAN": 25}, "largest_force_ev_per_angstrom": 0.02, "relaxed_positions_of_atoms_that_moved_over_0.15_angstrom": {"N5": [9.42, 4.9, 3.31], "N6": [7.77, 2.87, 0.47], "N7": [8.62, 4.97, 2.21], "N14": [10.87, 1.48, 8.12], "N20": [10.2, 3.33, 5.64], "O22": [9.14, 10.47, 8.37], "O23": [10.24, 2.81, 1.63], "O29": [6.63, 1.95, 9.3], "O32": [7.49, 3.92, 5.08], "O34": [9.56, 4.34, 10.87], "O35": [1.45, 3.1, 5.6], "O37": [4.27, 6.97, 2.8], "O38": [3.45, 3.83, 6.75], "O39": [8.89, 7.63, 1.35], "O40": [0.0, 2.74, 10.63], "O43": [8.32, 10.25, 1.32], "O45": [9.15, 5.77, 6.06], "O48": [11.68, 4.89, 1.26], "O50": [7.37, 5.83, 0.19], "O53": [3.05, 4.93, 4.2], "O66": [11.48, 10.24, 7.35], "O67": [0.23, 5.23, 10.09], "O70": [8.66, 3.09, 7.78], "Si71": [11.4, 4.46, -0.32], "Si72": [0.53, 1.98, 9.29], "Si76": [2.43, 4.4, 5.61], "Si81": [7.82, 6.44, 1.58], "Si82": [9.78, 2.23, 6.95], "Si86": [9.01, 4.49, 5.11], "Si87": [11.08, 5.33, 2.7], "Si89": [11.64, 3.23, 4.69], "Si106": [10.31, 11.31, 7.59], "O111": [0.22, 4.51, 4.11]}}, {"charge": "0", "unpaired_electrons": 0, "carriers": "on or beside the defect", "lowest_of_the_charges_tried_at_fermi_levels": "above 0.71 eV and below 3.34 eV", "formation_energy_in_hse06_ev": -0.73, "formation_energy_in_r2scan_ev": -0.87, "bonds_of_the_added_O": "Si at 1.61, Si at 1.63 Å", "O_atoms_that_moved_over_1.2_angstrom_and_may_have_moved_the_defect": 1, "new_bonds_between_anions": ["N5–N7 at 1.45 Å"], "unpaired_electrons_tried_in_either_method": [0, 2], "starts": {"HSE06": 2, "r²SCAN": 31}, "largest_force_ev_per_angstrom": 0.025, "relaxed_positions_of_atoms_that_moved_over_0.15_angstrom": {"N5": [9.41, 4.92, 3.38], "N6": [7.78, 2.76, 0.42], "N7": [8.55, 4.93, 2.2], "N14": [10.85, 1.48, 8.15], "N20": [10.19, 3.33, 5.67], "O22": [9.11, 10.48, 8.38], "O32": [7.48, 3.9, 5.09], "O34": [9.49, 4.32, 10.91], "O35": [1.42, 3.11, 5.6], "O37": [4.31, 6.94, 2.81], "O38": [3.42, 3.84, 6.76], "O39": [8.92, 7.63, 1.33], "O40": [-0.02, 2.77, 10.68], "O43": [8.32, 10.25, 1.33], "O45": [9.12, 5.73, 6.09], "O50": [7.37, 5.87, 0.17], "O53": [3.04, 4.95, 4.21], "O55": [5.2, 2.53, 4.47], "O66": [11.45, 10.23, 7.36], "O67": [0.17, 5.23, 10.16], "O70": [8.63, 3.07, 7.81], "Si71": [11.32, 4.48, -0.24], "Si72": [0.49, 2.01, 9.34], "Si76": [2.4, 4.41, 5.62], "Si81": [7.89, 6.41, 1.59], "Si82": [9.77, 2.24, 6.97], "Si86": [9.0, 4.49, 5.04], "Si87": [10.96, 5.41, 2.79], "Si89": [11.61, 3.27, 4.69], "Si94": [8.99, 3.7, 0.96], "Si106": [10.3, 11.32, 7.6], "O111": [0.21, 4.57, 4.14]}}, {"charge": "−1", "unpaired_electrons": 1, "carriers": "on or beside the defect", "formation_energy_in_hse06_ev": 3.45, "formation_energy_in_r2scan_ev": 2.42, "correction_included_in_hse06_ev": 0.27, "bonds_of_the_added_O": "Si at 1.59, Si at 1.65 Å", "O_atoms_that_moved_over_1.2_angstrom_and_may_have_moved_the_defect": 1, "atoms_with_most_spin": [{"atom": "N5", "spin": 0.78, "from_the_added_atom_angstrom": 2.5, "bonds": "Si at 1.68, Si at 1.80 Å"}, {"atom": "N7", "spin": 0.13, "from_the_added_atom_angstrom": 3.1, "bonds": "Si at 1.70, Si at 1.74, Si at 1.78 Å"}], "other_minima": [{"uncorrected_energy_over_this_in_hse06_ev": 0.19, "unpaired_electrons": 1}], "unpaired_electrons_tried_in_either_method": [1], "starts": {"HSE06": 2, "r²SCAN": 24}, "largest_force_ev_per_angstrom": 0.028, "relaxed_positions_of_atoms_that_moved_over_0.15_angstrom": {"N2": [9.33, 0.67, 6.41], "N5": [9.37, 5.58, 4.07], "N6": [7.78, 2.88, 0.45], "N7": [8.99, 5.07, 1.86], "N8": [-0.08, 8.02, 9.19], "N13": [0.18, 7.63, 0.37], "N14": [10.85, 1.49, 8.17], "N17": [9.12, 8.98, 10.33], "N20": [10.15, 3.42, 5.78], "O22": [9.04, 10.66, 8.44], "O24": [1.87, 6.88, 2.45], "O26": [11.26, 1.88, 3.87], "O32": [7.44, 3.97, 5.25], "O34": [9.57, 4.13, 10.64], "O35": [1.27, 3.23, 5.46], "O37": [4.34, 6.92, 2.79], "O38": [3.33, 3.82, 6.67], "O39": [8.93, 7.72, 1.29], "O40": [0.16, 2.84, 10.65], "O43": [8.1, 10.25, 1.33], "O45": [8.89, 5.74, 6.63], "O48": [11.52, 5.1, 1.15], "O49": [5.2, 0.09, 7.89], "O52": [8.21, 7.91, 5.27], "O53": [2.98, 4.97, 4.16], "O58": [0.28, 0.45, 2.0], "O60": [8.66, 8.01, 7.87], "O62": [9.41, 0.6, 2.63], "O66": [11.33, 10.21, 7.29], "O67": [0.15, 5.3, 9.98], "O70": [8.59, 3.02, 7.86], "Si71": [11.37, 4.54, -0.35], "Si72": [0.51, 2.01, 9.31], "Si78": [10.86, 8.83, 10.41], "Si82": [9.76, 2.27, 7.0], "Si86": [8.93, 4.65, 5.4], "Si96": [8.31, 9.25, 8.83], "Si100": [0.66, 6.8, 10.2], "Si106": [10.26, 11.36, 7.6], "O111": [-0.1, 4.32, 3.72]}}, {"charge": "−2", "unpaired_electrons": 0, "lowest_of_the_charges_tried_at_fermi_levels": "above 3.34 eV", "formation_energy_in_hse06_ev": 5.95, "formation_energy_in_r2scan_ev": 4.28, "correction_included_in_hse06_ev": 1.15, "bonds_of_the_added_O": "Si at 1.60, Si at 1.62 Å", "O_atoms_that_moved_over_1.2_angstrom_and_may_have_moved_the_defect": 1, "unpaired_electrons_tried_in_either_method": [0], "starts": {"HSE06": 2, "r²SCAN": 17}, "largest_force_ev_per_angstrom": 0.023, "relaxed_positions_of_atoms_that_moved_over_0.15_angstrom": {"N2": [9.32, 0.63, 6.39], "N5": [9.41, 5.94, 4.82], "N6": [7.92, 3.1, 0.65], "N7": [8.99, 5.24, 2.15], "N8": [-0.04, 7.98, 9.21], "N10": [6.0, 2.69, 7.23], "N14": [10.88, 1.36, 8.09], "N19": [7.1, 10.29, 6.24], "N20": [10.1, 3.41, 5.89], "O23": [10.41, 2.82, 1.62], "O26": [11.28, 1.91, 3.94], "O32": [7.42, 4.0, 5.38], "O34": [9.75, 4.4, 10.93], "O35": [1.2, 3.37, 5.41], "O37": [4.3, 6.99, 2.8], "O40": [0.01, 2.75, 10.46], "O45": [8.67, 5.71, 7.05], "O47": [1.39, 2.92, 8.26], "O48": [12.36, 5.05, 0.82], "O49": [5.25, 0.03, 8.1], "O50": [7.39, 5.95, 0.15], "O52": [8.13, 7.97, 5.27], "O53": [2.99, 5.0, 4.16], "O58": [0.26, 0.41, 2.06], "O59": [3.43, 4.87, 1.64], "O60": [8.84, 8.11, 7.64], "O62": [9.41, 0.69, 2.67], "O63": [10.77, 7.59, 6.3], "O64": [7.24, 1.43, 5.19], "O66": [11.24, 10.09, 7.22], "O67": [0.12, 5.26, 9.71], "Si71": [11.6, 4.54, -0.43], "Si72": [0.52, 1.92, 9.22], "Si77": [6.42, 2.75, 5.6], "Si82": [9.76, 2.18, 7.03], "Si86": [8.87, 4.69, 5.78], "Si87": [10.15, 5.74, 3.35], "Si94": [9.32, 3.9, 1.04], "Si103": [9.18, 7.12, 6.25], "Si106": [10.22, 11.27, 7.56], "Si107": [6.81, 2.36, 1.46], "Si109": [5.32, 1.59, 8.38], "O111": [-0.47, 4.38, 3.79]}}], "notes_on_the_results": {"warnings": ["HSE06 often shares a hole between two O in silica, as at five of our six sites of Al there, where spin resonance finds it on one."]}}